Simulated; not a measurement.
{"property": "hyperfine couplings of a paramagnetic defect, as ESR and ENDOR would see them", "host": "hexagonal La₂O₃", "formula": "La2O3", "defect": "an interstitial O", "symbol": "O_i", "charge": -1, "spin_S": "1/2", "method": "Every coupling is calculated by DFT, and not measured, in the plane-wave PAW program VASP 6.6.1 (a patched build), with the tensors as in Szász, Hornos, Marsman and Gali (Phys. Rev. B 88, 075202). Each is under its method's name: the screened hybrid HSE06; DD-PBE0, an unscreened hybrid with a share of 1/ε∞ = 0.225 of exact exchange (with ε∞ from r²SCAN in our DFT code); the meta-GGA r²SCAN; or the GGA PBEsol. With less exact exchange a trapped carrier tends to spread further. The cell has 120 sites, on r²SCAN's lattice from our DFT code, with the Γ point alone, a cutoff of 400 eV and the PAW files La_GW and O. The starting structure and the spin came from an earlier search over sites, shapes and spins, in r²SCAN and HSE06 in our DFT code. HSE06 relaxed it at that spin, aiming at forces under 0.05 eV/Å. Each method was then made self-consistent at that one structure and spin, from HSE06's orbitals. The contact term includes VASP's perturbative term for the core's polarisation at O, which VASP finds with a GGA's potential in every method. It leaves out the frozen core's polarisation at La. No quadrupole coupling is given for La, as the field gradient there depends too much on the PAW file or on spin–orbit coupling. The calculation is scalar-relativistic, with no spin–orbit coupling, and so has no g shift and no orbital term. It has no vibrations either. Nuclear spins, moments and abundances are from EasySpin's table, after Stone (IAEA INDC(NDS)-0658 and 0650).", "lab_check": "For nuclei other than transition-metal guests' own, the method passed its check against 73 measured couplings of 45 centres: HSE06's median error in a coupling's size was 7%, with 65 within 30%. DD-PBE0's was 7%, r²SCAN's 10% and PBEsol's 19%. HSE06's median error in 16 measured quadrupole couplings' sizes was 8%, and 58 of 71 centres had the point group of their source's model. Signs weren't checked, and many of the measured values were read from abstracts or from others' tables. Another 8 measured centres have no finished calculation.", "known_error": "In tests in HSE06 on a few centres, the largest coupling of the atom with the most spin changed by up to 7% in a cell twice as large (5 centres, in SiC, AlN, Si₃N₄ and HfO₂), by up to 3% with a higher cutoff and finer grids (9 centres), and by under 1% when relaxed further (10). In the first two of those tests, weaker couplings changed by up to 11% and 6%. All of those were at the Γ point. For five more centres in smaller cells of InGaZnO₄, In₂O₃ and ZnO, three of them at a mean-value point, the higher cutoff and finer grids changed none by over 4%. In narrower gaps the spin reaches further, and the errors are larger: for Se⁺ in Si, in PBEsol, 512 sites on a mesh changed the nearest Si's coupling by about 20%, and a weaker one by over a factor of two. Each PAW file was tested on a few small radicals or free ions, against all-electron X2C in PySCF in the same functional, with the coupling's operator by our own code. Each isotope below has VASP's error in a for the worst test with s-like spin, and for the worst with pure p or d spin, whose a comes from polarisation alone, where there was such a test. Those errors are percentages of the all-electron HSE06 value, and a positive one lies on the side away from zero. With p or d spin, much of r²SCAN's and PBEsol's difference from HSE06 in a is this error in the core's treatment, so b and the atoms' spins compare the functionals more fairly. The field gradients weren't tested in that way. Quadrupole couplings of B, Zn, Ga, Ge and In may be somewhat off. Searching 61 defects again, with three times the random moves, found a lower state at 7 of their 183 stable charges (4%).", "definitions": "Couplings are for H = S·A·I, with the state's whole spin S, and include the sign of the isotope's magnetic moment. The isotropic part a is the contact term. The axial part b is half of the dipolar principal value of largest size, so an axial tensor has a + 2b along its axis and a − b across it. At g = 2, 28.0 MHz splits a line by 1 mT. Vzz is the electric field gradient's principal value of largest size, and η is |Vxx − Vyy|/|Vzz|. In the methods other than HSE06, b and Vzz are from the principal values whose axes lie nearest to HSE06's. An atom's spin is the net spin, in electrons, of all the space that is nearer to it than to any other atom, so a vacancy's is shared among its neighbours. The parts by angular momentum are those within its PAW sphere, which misses much of a diffuse orbital and can take in some of a neighbour's. Places are in Å from the defect's middle. They and the axes are in the Cartesian frame of the primitive cell below. A small v is a vacancy.", "notes": ["In the search this charge was never the lowest, at any Fermi level in the gap, so it would be seen only out of equilibrium, as after light or irradiation.", "A list of an atom's neighbours stops at twelve, so more can lie within its range of lengths."], "structure_in_HSE06": {"in_words": "One O lies between the sites, with 6 O at 2.45 to 2.63 Å and 6 La at 2.65 to 2.69 Å.", "atoms_as_element_x_y_z_spin": ["O 0.00 0.00 0.00 0.77", "O -1.99 1.15 -0.85 0.10", "O 2.01 -1.16 0.87 0.10", "O 0.01 -2.43 -0.98 0.00", "O 0.01 2.42 1.00 0.00", "O 2.11 1.22 -0.98 0.00", "O -2.09 -1.23 1.01 0.00", "La -1.90 -1.14 -1.46 0.00", "La 0.03 2.21 -1.46 0.00", "La 1.91 1.13 1.48 0.00", "La -0.02 -2.22 1.48 0.00", "La -1.90 1.09 1.56 0.00", "La 1.91 -1.10 -1.54 0.00", "O 0.01 0.00 -3.09 0.00", "O 0.01 0.00 3.10 0.00"]}, "spin_on_all_atoms_by_element": {"HSE06": {"La": -0.01, "O": 1.01}, "DD-PBE0": {"La": -0.01, "O": 1.01}, "r²SCAN": {"La": -0.01, "O": 1.01}, "PBEsol": {"La": 0.01, "O": 1.0}}, "isotopes": {"¹⁷O": {"I": "5/2", "γ/2π_MHz/T": -5.774, "Q_barn": -0.0256, "natural_abundance_percent": 0.038, "tests_on_radicals": {"with s-like spin": {"all_electron_a_in_HSE06_MHz": -275, "VASP's_error_percent": {"HSE06": 3, "r²SCAN": 15, "PBEsol": 6}}, "with pure p spin": {"all_electron_a_in_HSE06_MHz": -58.8, "VASP's_error_percent": {"HSE06": 5, "r²SCAN": 69, "PBEsol": 19}}, "VASP's_error_in_b_in_HSE06_percent": 2}}, "¹³⁹La": {"I": "7/2", "γ/2π_MHz/T": 6.061, "Q_barn": 0.2, "natural_abundance_percent": 99.91, "tests_on_radicals": {"with pure d spin": "none", "with s-like spin": {"all_electron_a_in_HSE06_MHz": 2920, "VASP's_error_percent": {"HSE06": -8, "r²SCAN": -11, "PBEsol": -17}}, "VASP's_error_in_b_in_HSE06_percent": -2}}}, "about_the_shells": "No symmetry was imposed on the runs. The approximate point group has those of the crystal's operations that keep the nearby atoms within 0.07 Å (0.2 Å in a flexible network, if its bonds match), and the main spins and their couplings within 15%, in HSE06 or on a mesh if one was run. Spins and tensors are averaged over it, since the supercell and its k-point often have less symmetry than the defect. Where they split like nuclei by more than that, the group found is too low. A shell is the nuclei of one element that lie about as far from the defect's middle and whose principal values match within about 5% of the largest, by symmetry or by chance. Its values are their mean, and its place, neighbours and axis are those of one of them. Only the defect's own atoms, those with the most spin and the most strongly coupled are given, and none that lies nearly as close to the defect's image in the next cell. The values are for one frozen structure, whose spin can be gathered on fewer atoms than ESR finds. A real centre that hops or tunnels between like distortions shows their average, and one on another of the host's sites may differ.", "approximate_point_group": "C2h", "shells": [{"nucleus": "¹⁷O", "count": 1, "role": "the defect's own and the one with the most spin in HSE06", "place_Å": "0.00 0.00 0.00", "neighbours": "6 O at 2.45 to 2.63 Å and 6 La at 2.65 to 2.69 Å", "spin_on_each_atom": {"HSE06": 0.769, "DD-PBE0": 0.759, "r²SCAN": 0.708, "PBEsol": 0.601}, "spin_in_its_sphere_in_HSE06": {"s": 0.011, "p": 0.635}, "isotropic_a_MHz": {"HSE06": -40.0, "DD-PBE0": -37.7, "r²SCAN": -83.3, "PBEsol": -24.2}, "core's_part_of_a_in_HSE06_MHz": 101, "axial_b_MHz": {"HSE06": -116, "DD-PBE0": -115, "r²SCAN": -109, "PBEsol": -89.9}, "principal_values_in_HSE06_MHz": [-273, 76.9, 75.8], "axis_of_b_in_HSE06": "0.85 -0.49 0.19", "quadrupole_coupling_eQVzz/h_MHz": {"HSE06": -14.1, "DD-PBE0": -13.9, "r²SCAN": -12.8, "PBEsol": -10.3}, "η_in_HSE06": 0.12}, {"nucleus": "¹⁷O", "count": 2, "place_Å": "2.01 -1.16 0.87", "from_the_nearest_atom_with_the_most_spin_Å": 2.47, "neighbours": "4 La at 2.35 to 2.41 Å and 1 O at 2.47 Å", "spin_on_each_atom": {"HSE06": 0.105, "DD-PBE0": 0.108, "r²SCAN": 0.12, "PBEsol": 0.142}, "spin_in_its_sphere_in_HSE06": {"s": 0.004, "p": 0.097}, "isotropic_a_MHz": {"HSE06": -21.9, "DD-PBE0": -21.1, "r²SCAN": -26.3, "PBEsol": -15.2}, "core's_part_of_a_in_HSE06_MHz": 15.9, "axial_b_MHz": {"HSE06": -18.4, "DD-PBE0": -18.9, "r²SCAN": -20.5, "PBEsol": -22.6}, "principal_values_in_HSE06_MHz": [-58.8, -3.5, -3.37], "axis_of_b_in_HSE06": "0.80 -0.46 0.37", "quadrupole_coupling_eQVzz/h_MHz": {"HSE06": -0.72, "DD-PBE0": -0.75, "r²SCAN": -0.82, "PBEsol": -1.18}, "η_in_HSE06": 0.26}, {"nucleus": "¹³⁹La", "count": 2, "place_Å": "3.95 -2.28 1.55", "from_the_nearest_atom_with_the_most_spin_Å": 4.82, "neighbours": "7 O at 2.35 to 2.72 Å", "spin_on_each_atom": {"HSE06": 0.006, "DD-PBE0": 0.006, "r²SCAN": 0.008, "PBEsol": 0.01}, "spin_in_its_sphere_in_HSE06": {"s": 0.001, "p": 0.003, "d": 0.002, "f": 0.001}, "isotropic_a_MHz": {"HSE06": 37.8, "DD-PBE0": 38.7, "r²SCAN": 45.9, "PBEsol": 40.0}, "axial_b_MHz": {"HSE06": 6.83, "DD-PBE0": 7.1, "r²SCAN": 8.47, "PBEsol": 11.5}, "principal_values_in_HSE06_MHz": [51.4, 31.0, 30.9], "axis_of_b_in_HSE06": "0.83 -0.48 0.30"}, {"nucleus": "¹³⁹La", "count": 2, "place_Å": "1.91 -1.10 -1.54", "from_the_nearest_atom_with_the_most_spin_Å": 2.69, "neighbours": "8 O at 2.39 to 2.83 Å", "spin_on_each_atom": {"HSE06": -0.003, "DD-PBE0": -0.003, "r²SCAN": -0.003, "PBEsol": -0.002}, "spin_in_its_sphere_in_HSE06": {"p": 0.001, "d": -0.003}, "isotropic_a_MHz": {"HSE06": -17.6, "DD-PBE0": -17.6, "r²SCAN": -15.8, "PBEsol": -17.3}, "axial_b_MHz": {"HSE06": 2.78, "DD-PBE0": 2.76, "r²SCAN": 2.87, "PBEsol": 2.61}, "principal_values_in_HSE06_MHz": [-20.5, -20.2, -12.0], "axis_of_b_in_HSE06": "0.82 -0.48 -0.31"}, {"nucleus": "¹³⁹La", "count": 4, "place_Å": "0.03 2.21 -1.46", "from_the_nearest_atom_with_the_most_spin_Å": 2.65, "neighbours": "8 O at 2.35 to 2.85 Å", "spin_on_each_atom": {"HSE06": -0.005, "DD-PBE0": -0.004, "r²SCAN": -0.005, "PBEsol": -0.004}, "spin_in_its_sphere_in_HSE06": {"d": -0.003, "f": -0.001}, "isotropic_a_MHz": {"HSE06": -13.5, "DD-PBE0": -13.4, "r²SCAN": -13.6, "PBEsol": -14.1}, "axial_b_MHz": {"HSE06": 1.74, "DD-PBE0": 1.73, "r²SCAN": 1.77, "PBEsol": 1.98}, "principal_values_in_HSE06_MHz": [-15.4, -15.1, -10.0], "axis_of_b_in_HSE06": "-0.33 0.83 -0.44"}, {"nucleus": "¹³⁹La", "count": 4, "place_Å": "-4.00 -2.32 1.58", "from_the_nearest_atom_with_the_most_spin_Å": 4.89, "neighbours": "7 O at 2.27 to 2.80 Å", "spin_on_each_atom": {"HSE06": 0.0, "DD-PBE0": 0.0, "r²SCAN": 0.0, "PBEsol": 0.001}, "isotropic_a_MHz": {"HSE06": 2.4, "DD-PBE0": 2.52, "r²SCAN": 3.59, "PBEsol": 3.62}, "axial_b_MHz": {"HSE06": 0.59, "DD-PBE0": 0.61, "r²SCAN": 0.84, "PBEsol": 1.27}, "principal_values_in_HSE06_MHz": [3.58, 1.83, 1.8], "axis_of_b_in_HSE06": "0.76 0.54 -0.36"}], "agreement_between_methods": {"about": "Each is against HSE06. The overlap is 1 − Σ|s − s′|/Σ(|s| + |s′|) over all atoms, and is 1 where their spins are the same. The counts and the mean are over the shells above that have a principal value of 5 MHz or more in HSE06, and the mean is of the changes' sizes, in the principal value whose axis lies nearest to that of HSE06's largest. DD-PBE0 has nearly HSE06's share of exact exchange in this host, so their agreement is little test.", "DD-PBE0": {"overlap_of_the_atoms'_spins": 0.99, "shells_with_the_same_sign_of_a": "5 of 5", "same_strongest_shell": true, "mean_change_in_the_largest_principal_value_percent": 1}, "r²SCAN": {"overlap_of_the_atoms'_spins": 0.94, "shells_with_the_same_sign_of_a": "5 of 5", "same_strongest_shell": true, "mean_change_in_the_largest_principal_value_percent": 11}, "PBEsol": {"overlap_of_the_atoms'_spins": 0.84, "shells_with_the_same_sign_of_a": "5 of 5", "same_strongest_shell": true, "mean_change_in_the_largest_principal_value_percent": 12}}, "host_crystal": {"space_group": "P-3m1", "primitive_cell_Å": ["3.9352 0.0000 0.0000", "-1.9676 3.4080 0.0000", "0.0000 0.0000 6.1270"], "supercell_matrix": [[2, 4, 0], [2, -2, 0], [-1, -2, -2]], "nearest_image_Å": 13.6}, "run_times": ["a rough start in PBEsol or PBEsol+U, an HSE06 relaxation, and the couplings in HSE06 and then in the three other methods, in VASP (121 atoms): 10,169 s on 16 vCPUs (AMD EPYC)."]}